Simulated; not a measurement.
{"formula": "BaIn3Bi4", "space_group": "C2/m", "property": "electric field gradients and quadrupole couplings", "method": {"name": "r²SCAN+rVV10", "program": "dft", "known_error": "In our tests on 74 crystals, 83 quadrupole couplings of various elements lay typically 10% from the measured ones, and within 25% four times in five, though small ones can be far off."}, "notes": ["The gradients are for atoms at rest. Vzz is the tensor's principal value of largest size. A coupling is the size of eQVzz/h, for the isotope's tabulated quadrupole moment Q (Stone, IAEA, INDC(NDS)-0833, 2021, and for Bi arXiv:2503.19488). A site's number counts its element's sites in the structure's order. The gradients are calculated with harder PAW data than usual, which can change the gradients at elements other than Bi by about a tenth.", "Spin–orbit coupling is left out, which can move the gradients at and beside In and Bi. In our tests it moved some heavy elements' by next to nothing, and Bi's in Bi₂Se₃ by over half.", "At Ba, In1 and In2, a coarser mesh of k-points may change the gradient by up to a quarter, or by 0.04 × 10²¹ V/m² where it is small."], "caution": "The crystal's structure or ground state is in some doubt; see the notes after the results.", "structure": {"cell": {"a": 14.594, "b": 5.407, "c": 6.757, "beta": 102.03}, "sites": [["Ba", "2a", 0, 0, 0], ["In", "2d", 0, 0.5, 0.5], ["In", "4i", 0.3375, 0, 0.693], ["Bi", "4i", 0.1312, 0, 0.5423], ["Bi", "4i", 0.3087, 0, 0.1181]], "relaxed_in": "r²SCAN+rVV10", "starting_structure": "a calculated one from the Alexandria database"}, "values": {"sites": {"Ba": {"Vzz_1e21_V_per_m2": -3.36, "asymmetry": 0.45, "isotope": "137Ba", "quadrupole_coupling_size_MHz": 19.2, "highest_NQR_line_MHz": 9.91}, "In1": {"Vzz_1e21_V_per_m2": -9.4, "asymmetry": 0.22, "isotope": "115In", "quadrupole_coupling_size_MHz": 176, "highest_NQR_line_MHz": 29.1}, "In2": {"Vzz_1e21_V_per_m2": 7.17, "asymmetry": 0.57, "isotope": "115In", "quadrupole_coupling_size_MHz": 134, "highest_NQR_line_MHz": 21.7}, "Bi1": {"Vzz_1e21_V_per_m2": 41.3, "asymmetry": 0.54, "Vzz_axis": "along b", "isotope": "209Bi", "quadrupole_coupling_size_MHz": 422, "highest_NQR_line_MHz": 68.6}, "Bi2": {"Vzz_1e21_V_per_m2": -26.7, "asymmetry": 0.43, "Vzz_axis": "at 48° to its shortest bond (to In)", "isotope": "209Bi", "quadrupole_coupling_size_MHz": 272, "highest_NQR_line_MHz": 44.7}}}, "ground_state": {"method": "r²SCAN+rVV10", "program": "dft", "energy_above_hull_meV_per_atom": 112, "magnetic_order": "none"}, "notes_on_the_results": {"notes": ["By Löwdin's projections, Bi1's p orbital along the axis of Vzz holds 0.95 electrons, and the two across it 1.14 each on average; Bi2's p orbital along the axis of Vzz holds 1.13 electrons, and the two across it 0.99 each on average. These counts move charge from anions to cations, so they compare only between sites with like neighbours, and to about 0.03 electron. In our tests an imbalance of under 0.2 electron followed the gradient poorly.", "The remaining notes are on the crystal's structure and ground state.", "The crystal's relaxation moved far from the starting structure."]}, "run_times": {"this_property": ["r²SCAN+rVV10 single point with electric field gradients, 2 runs (8 atoms, 800 eV cutoff): 49 s (768 k-points) and 70 s (1,536 k-points) on 16 vCPUs (AMD EPYC).", "r²SCAN+rVV10 single point (8 atoms, 360 k-points): 11 s on 16 vCPUs (AMD EPYC).", "Together these used 35 vCPU-minutes."]}}